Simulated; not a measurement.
{"series": "AlN with 8 Y on cation sites, in a cell of 48 formula units, stress-free", "what_changes": "the dopants' arrangement", "about": "These values are gathered from the members' own records, and the series may have further members that aren't given here. A pair of members is compared in the methods that have both. The methods disagree on it if two put it in opposite orders, each by more than any stated margin, and it's otherwise too close to tell if one is within that margin. Signs are counted likewise. A percentage is null where the mean size is within the margin. Agreement between methods doesn't show that they're right.", "quantities": [{"quantity": "the rock salt phase's energy over the wurtzite phase's, in meV per formula unit", "methods_and_checks": ["DFT, from structures that the learned potential PET-MAD proposed. Each semilocal functional has its own relaxations, and any other method is a single point on those of r²SCAN+rVV10. Rock salt's cations are always quasi-random. The nearest checks against measurements follow, for r²SCAN+rVV10. The dopant's share past which rock salt is lower than wurtzite, against where it first appears in films: 33% off on 4 values (mark 25%). This missed our marks. It's 49% against 35 to 40% in AlScN, 37% against 58% in ZnMgO, and 19% against 30% in AlCrN."], "members": [{"member": "in quasi-random arrangement 1", "r²SCAN+rVV10": 365.4, "r²SCAN": 406.0, "PBEsol": 264.9, "LDA": 258.6, "HSE06": 361.1}, {"member": "in quasi-random arrangement 2", "r²SCAN+rVV10": 378.1, "r²SCAN": 415.0, "PBEsol": 282.4, "LDA": 276.4, "HSE06": 375.2}, {"member": "in quasi-random arrangement 3", "r²SCAN+rVV10": 338.5, "r²SCAN": 379.3, "PBEsol": 241.1, "LDA": 233.7, "HSE06": 334.4}, {"member": "in quasi-random arrangement 4", "r²SCAN+rVV10": 346.2, "r²SCAN": 386.9, "PBEsol": 247.3, "LDA": 240.3, "HSE06": 342.3}, {"member": "filling adjacent basal planes in turn", "r²SCAN+rVV10": 269.6, "r²SCAN": 311.1, "PBEsol": 181.6, "LDA": 173.0, "HSE06": 263.8}, {"member": "confined to every second basal plane", "r²SCAN+rVV10": 326.5, "r²SCAN": 367.7, "PBEsol": 231.2, "LDA": 223.8, "HSE06": 322.1}, {"member": "filling whole columns along c", "r²SCAN+rVV10": 421.3, "r²SCAN": 461.8, "PBEsol": 313.7, "LDA": 309.1, "HSE06": 415.9}], "agreement": {"margin": 2.0, "all methods": {"on_each_member's_sign": {"agree": 7, "disagree": 0}, "on_each_pair's_order": {"agree": 21, "disagree": 0}}, "r²SCAN against r²SCAN+rVV10": {"on_each_member's_sign": {"agree": 7, "disagree": 0}, "on_each_pair's_order": {"agree": 21, "disagree": 0}, "mean_difference": 40.3, "mean_absolute_difference_as_percent_of_the_mean_size": 11.5, "mean_absolute_difference_in_changes_between_members_as_percent_of_their_mean_size": 2.6}, "PBEsol against r²SCAN+rVV10": {"on_each_member's_sign": {"agree": 7, "disagree": 0}, "on_each_pair's_order": {"agree": 21, "disagree": 0}, "mean_difference": -97.6, "mean_absolute_difference_as_percent_of_the_mean_size": 27.9, "mean_absolute_difference_in_changes_between_members_as_percent_of_their_mean_size": 12.4}, "LDA against r²SCAN+rVV10": {"on_each_member's_sign": {"agree": 7, "disagree": 0}, "on_each_pair's_order": {"agree": 21, "disagree": 0}, "mean_difference": -104.0, "mean_absolute_difference_as_percent_of_the_mean_size": 29.9, "mean_absolute_difference_in_changes_between_members_as_percent_of_their_mean_size": 10.3}, "HSE06 against r²SCAN+rVV10": {"on_each_member's_sign": {"agree": 7, "disagree": 0}, "on_each_pair's_order": {"agree": 21, "disagree": 0}, "mean_difference": -4.4, "mean_absolute_difference_as_percent_of_the_mean_size": 1.3, "mean_absolute_difference_in_changes_between_members_as_percent_of_their_mean_size": 2.1}}}, {"quantity": "the wurtzite phase's gap, in eV", "methods_and_checks": ["DFT, from structures that the learned potential PET-MAD proposed. Each semilocal functional has its own relaxations, and any other method is a single point on those of r²SCAN+rVV10. The gap counts a defect's level. The nearest checks against measurements follow. The HSE06 gap, against AlScN, AlBN, AlYN and ZnMgO films: 12% off on 13 values (mark 10%); the changes are 39% off; 7 of 8 go the right way. This missed our marks."], "members": [{"member": "in quasi-random arrangement 1", "r²SCAN+rVV10": 3.88, "r²SCAN": 3.9, "PBEsol": 3.25, "LDA": 3.41, "HSE06": 4.65}, {"member": "in quasi-random arrangement 2", "r²SCAN+rVV10": 3.88, "r²SCAN": 3.9, "PBEsol": 3.26, "LDA": 3.44, "HSE06": 4.63}, {"member": "in quasi-random arrangement 3", "r²SCAN+rVV10": 3.68, "r²SCAN": 3.7, "PBEsol": 3.07, "LDA": 3.26, "HSE06": 4.44}, {"member": "in quasi-random arrangement 4", "r²SCAN+rVV10": 3.85, "r²SCAN": 3.88, "PBEsol": 3.23, "LDA": 3.41, "HSE06": 4.61}, {"member": "filling adjacent basal planes in turn", "r²SCAN+rVV10": 3.29, "r²SCAN": 3.32, "PBEsol": 2.74, "LDA": 2.89, "HSE06": 4.01}, {"member": "confined to every second basal plane", "r²SCAN+rVV10": 3.51, "r²SCAN": 3.54, "PBEsol": 2.97, "LDA": 3.09, "HSE06": 4.26}, {"member": "filling whole columns along c", "r²SCAN+rVV10": 3.73, "r²SCAN": 3.76, "PBEsol": 3.25, "LDA": 3.23, "HSE06": 4.53}], "agreement": {"margin": 0.03, "all methods": {"on_each_member's_sign": {"agree": 7, "disagree": 0}, "on_each_pair's_order": {"agree": 14, "disagree": 0, "too_close_to_tell": 7}}, "r²SCAN against r²SCAN+rVV10": {"on_each_member's_sign": {"agree": 7, "disagree": 0}, "on_each_pair's_order": {"agree": 18, "disagree": 0, "too_close_to_tell": 3}, "mean_difference": 0.0257, "mean_absolute_difference_as_percent_of_the_mean_size": 0.7, "mean_absolute_difference_in_changes_between_members_as_percent_of_their_mean_size": 2.2}, "PBEsol against r²SCAN+rVV10": {"on_each_member's_sign": {"agree": 7, "disagree": 0}, "on_each_pair's_order": {"agree": 15, "disagree": 0, "too_close_to_tell": 6}, "mean_difference": -0.579, "mean_absolute_difference_as_percent_of_the_mean_size": 15.7, "mean_absolute_difference_in_changes_between_members_as_percent_of_their_mean_size": 25.4}, "LDA against r²SCAN+rVV10": {"on_each_member's_sign": {"agree": 7, "disagree": 0}, "on_each_pair's_order": {"agree": 17, "disagree": 0, "too_close_to_tell": 4}, "mean_difference": -0.441, "mean_absolute_difference_as_percent_of_the_mean_size": 12.0, "mean_absolute_difference_in_changes_between_members_as_percent_of_their_mean_size": 15.7}, "HSE06 against r²SCAN+rVV10": {"on_each_member's_sign": {"agree": 7, "disagree": 0}, "on_each_pair's_order": {"agree": 18, "disagree": 0, "too_close_to_tell": 3}, "mean_difference": 0.759, "mean_absolute_difference_as_percent_of_the_mean_size": 20.6, "mean_absolute_difference_in_changes_between_members_as_percent_of_their_mean_size": 10.8}}}, {"quantity": "the barrier to uniform reversal by the layered hexagonal structure, in meV per formula unit", "methods_and_checks": ["DFT, from structures that the learned potential PET-MAD proposed. Each semilocal functional has its own relaxations, and any other method is a single point on those of r²SCAN+rVV10. A barrier is its top over the starting state, so it leaves out the larger climb from any lower structure on the way. Barriers have no measured values. The nearest checks against measurements follow, for r²SCAN+rVV10. The steepest slope of a uniform reversal's energy against its polarisation, in stress-free cells, against alloy films' coercive fields: 4.0 times as large on 9 values (mark 50%). This missed our marks. In clamped AlScN it's 6 times. Films switch by nuclei and moving walls. That slope's relative changes, against those of coercive fields: the changes are 39% off; 12 of 14 go the right way. This met our marks."], "members": [{"member": "in quasi-random arrangement 1", "r²SCAN+rVV10": 237.4, "r²SCAN": 245.9, "PBEsol": 191.1, "LDA": 192.1, "HSE06": 230.1}, {"member": "in quasi-random arrangement 2", "r²SCAN+rVV10": 227.8, "r²SCAN": 236.4, "PBEsol": 183.0, "LDA": 183.7, "HSE06": 220.7}, {"member": "in quasi-random arrangement 3", "r²SCAN+rVV10": 218.0, "r²SCAN": 226.4, "PBEsol": 176.0, "LDA": 176.2, "HSE06": 211.5}, {"member": "in quasi-random arrangement 4", "r²SCAN+rVV10": 200.5, "r²SCAN": 209.4, "PBEsol": 158.5, "LDA": 157.3, "HSE06": 195.2}, {"member": "filling adjacent basal planes in turn", "r²SCAN+rVV10": 238.6, "r²SCAN": 247.0, "PBEsol": 194.4, "LDA": 196.7, "HSE06": 227.3}, {"member": "confined to every second basal plane", "r²SCAN+rVV10": 263.2, "r²SCAN": 272.0, "PBEsol": 214.1, "LDA": 216.8, "HSE06": 253.1}, {"member": "filling whole columns along c", "r²SCAN+rVV10": 303.5, "r²SCAN": 311.3, "PBEsol": 252.4, "LDA": 257.7, "HSE06": 293.8}], "agreement": {"margin": 2.0, "all methods": {"on_each_member's_sign": {"agree": 7, "disagree": 0}, "on_each_pair's_order": {"agree": 20, "disagree": 1}}, "r²SCAN against r²SCAN+rVV10": {"on_each_member's_sign": {"agree": 7, "disagree": 0}, "on_each_pair's_order": {"agree": 20, "disagree": 0, "too_close_to_tell": 1}, "mean_difference": 8.49, "mean_absolute_difference_as_percent_of_the_mean_size": 3.5, "mean_absolute_difference_in_changes_between_members_as_percent_of_their_mean_size": 1.0}, "PBEsol against r²SCAN+rVV10": {"on_each_member's_sign": {"agree": 7, "disagree": 0}, "on_each_pair's_order": {"agree": 20, "disagree": 0, "too_close_to_tell": 1}, "mean_difference": -45.6, "mean_absolute_difference_as_percent_of_the_mean_size": 18.9, "mean_absolute_difference_in_changes_between_members_as_percent_of_their_mean_size": 10.6}, "LDA against r²SCAN+rVV10": {"on_each_member's_sign": {"agree": 7, "disagree": 0}, "on_each_pair's_order": {"agree": 20, "disagree": 0, "too_close_to_tell": 1}, "mean_difference": -44.1, "mean_absolute_difference_as_percent_of_the_mean_size": 18.3, "mean_absolute_difference_in_changes_between_members_as_percent_of_their_mean_size": 5.8}, "HSE06 against r²SCAN+rVV10": {"on_each_member's_sign": {"agree": 7, "disagree": 0}, "on_each_pair's_order": {"agree": 20, "disagree": 0, "too_close_to_tell": 1}, "mean_difference": -8.19, "mean_absolute_difference_as_percent_of_the_mean_size": 3.4, "mean_absolute_difference_in_changes_between_members_as_percent_of_their_mean_size": 6.8}}}, {"quantity": "the barrier on the lowest free path found, in meV per formula unit", "methods_and_checks": ["DFT, from structures that the learned potential PET-MAD proposed. Each semilocal functional has its own relaxations, and any other method is a single point on those of r²SCAN+rVV10. A barrier is its top over the starting state, so it leaves out the larger climb from any lower structure on the way. On a free path the rows of atoms needn't reverse in step, so its barrier depends on the cell's size. The main method is r²SCAN+rVV10. The other methods have only the saddle that is highest in the main one. Barriers have no measured values. The nearest checks against measurements follow, for r²SCAN+rVV10. The steepest slope of a uniform reversal's energy against its polarisation, in stress-free cells, against alloy films' coercive fields: 4.0 times as large on 9 values (mark 50%). This missed our marks. In clamped AlScN it's 6 times. Films switch by nuclei and moving walls. That slope's relative changes, against those of coercive fields: the changes are 39% off; 12 of 14 go the right way. This met our marks."], "members": [{"member": "in quasi-random arrangement 1", "r²SCAN+rVV10": 62.7, "r²SCAN": 60.0, "PBEsol": 60.8, "LDA": 63.1, "HSE06": 59.2}, {"member": "in quasi-random arrangement 2", "r²SCAN+rVV10": 55.3, "r²SCAN": 52.8, "PBEsol": 53.9, "LDA": 56.2, "HSE06": 52.0}, {"member": "in quasi-random arrangement 3", "r²SCAN+rVV10": 54.7, "r²SCAN": 51.4, "PBEsol": 53.6, "LDA": 56.2, "HSE06": 50.3}, {"member": "in quasi-random arrangement 4", "r²SCAN+rVV10": 56.0, "r²SCAN": 53.0, "PBEsol": 55.4, "LDA": 57.8, "HSE06": 52.7}, {"member": "filling adjacent basal planes in turn", "r²SCAN+rVV10": 53.3, "r²SCAN": 50.7, "PBEsol": 52.2, "LDA": 54.4, "HSE06": 49.9}, {"member": "confined to every second basal plane", "r²SCAN+rVV10": 71.6, "r²SCAN": 68.1, "PBEsol": 70.5, "LDA": 73.6, "HSE06": 67.5}, {"member": "filling whole columns along c", "r²SCAN+rVV10": 76.5, "r²SCAN": 73.6, "PBEsol": 74.2, "LDA": 77.2, "HSE06": 73.0}], "agreement": {"margin": 2.0, "all methods": {"on_each_member's_sign": {"agree": 7, "disagree": 0}, "on_each_pair's_order": {"agree": 16, "disagree": 0, "too_close_to_tell": 5}}, "r²SCAN against r²SCAN+rVV10": {"on_each_member's_sign": {"agree": 7, "disagree": 0}, "on_each_pair's_order": {"agree": 16, "disagree": 0, "too_close_to_tell": 5}, "mean_difference": -2.93, "mean_absolute_difference_as_percent_of_the_mean_size": 4.8, "mean_absolute_difference_in_changes_between_members_as_percent_of_their_mean_size": 4.2}, "PBEsol against r²SCAN+rVV10": {"on_each_member's_sign": {"agree": 7, "disagree": 0}, "on_each_pair's_order": {"agree": 16, "disagree": 0, "too_close_to_tell": 5}, "mean_difference": -1.36, "mean_absolute_difference_as_percent_of_the_mean_size": 2.2, "mean_absolute_difference_in_changes_between_members_as_percent_of_their_mean_size": 6.3}, "LDA against r²SCAN+rVV10": {"on_each_member's_sign": {"agree": 7, "disagree": 0}, "on_each_pair's_order": {"agree": 16, "disagree": 0, "too_close_to_tell": 5}, "mean_difference": 1.2, "mean_absolute_difference_as_percent_of_the_mean_size": 2.0, "mean_absolute_difference_in_changes_between_members_as_percent_of_their_mean_size": 6.9}, "HSE06 against r²SCAN+rVV10": {"on_each_member's_sign": {"agree": 7, "disagree": 0}, "on_each_pair's_order": {"agree": 16, "disagree": 0, "too_close_to_tell": 5}, "mean_difference": -3.64, "mean_absolute_difference_as_percent_of_the_mean_size": 5.9, "mean_absolute_difference_in_changes_between_members_as_percent_of_their_mean_size": 4.5}}}, {"quantity": "the polarisation that reverses by the layered hexagonal structure, in μC/cm²", "methods_and_checks": ["DFT, from structures that the learned potential PET-MAD proposed. Each semilocal functional has its own relaxations, and any other method is a single point on those of r²SCAN+rVV10. The nearest checks against measurements follow, for r²SCAN+rVV10. The polarisation, against the remanent one of AlScN, AlBN, AlYN, AlGdN, GaScN and ZnMgO films: 7% off on 15 values (mark 10%); the changes are 37% off; 6 of 6 go the right way. This met our marks."], "members": [{"member": "in quasi-random arrangement 1", "r²SCAN+rVV10": 120.0, "r²SCAN": 119.9, "PBEsol": 118.9, "LDA": 120.6}, {"member": "in quasi-random arrangement 2", "r²SCAN+rVV10": 120.0, "r²SCAN": 119.8, "PBEsol": 118.8, "LDA": 120.5}, {"member": "in quasi-random arrangement 3", "r²SCAN+rVV10": 120.3, "r²SCAN": 120.2, "PBEsol": 119.2, "LDA": 120.9}, {"member": "in quasi-random arrangement 4", "r²SCAN+rVV10": 118.9, "r²SCAN": 118.8, "PBEsol": 117.7, "LDA": 119.3}, {"member": "filling adjacent basal planes in turn", "r²SCAN+rVV10": 125.1, "r²SCAN": 124.8, "PBEsol": 123.7, "LDA": 125.7}, {"member": "confined to every second basal plane", "r²SCAN+rVV10": 121.6, "r²SCAN": 121.4, "PBEsol": 120.3, "LDA": 122.1}, {"member": "filling whole columns along c", "r²SCAN+rVV10": 118.6, "r²SCAN": 118.4, "PBEsol": 117.5, "LDA": 119.2}], "agreement": {"margin": 0.3, "all methods": {"on_each_member's_sign": {"agree": 7, "disagree": 0}, "on_each_pair's_order": {"agree": 17, "disagree": 0, "too_close_to_tell": 4}}, "r²SCAN against r²SCAN+rVV10": {"on_each_member's_sign": {"agree": 7, "disagree": 0}, "on_each_pair's_order": {"agree": 17, "disagree": 0, "too_close_to_tell": 4}, "mean_difference": -0.171, "mean_absolute_difference_as_percent_of_the_mean_size": 0.1, "mean_absolute_difference_in_changes_between_members_as_percent_of_their_mean_size": 3.6}, "PBEsol against r²SCAN+rVV10": {"on_each_member's_sign": {"agree": 7, "disagree": 0}, "on_each_pair's_order": {"agree": 17, "disagree": 0, "too_close_to_tell": 4}, "mean_difference": -1.2, "mean_absolute_difference_as_percent_of_the_mean_size": 1.0, "mean_absolute_difference_in_changes_between_members_as_percent_of_their_mean_size": 5.6}, "LDA against r²SCAN+rVV10": {"on_each_member's_sign": {"agree": 7, "disagree": 0}, "on_each_pair's_order": {"agree": 17, "disagree": 0, "too_close_to_tell": 4}, "mean_difference": 0.543, "mean_absolute_difference_as_percent_of_the_mean_size": 0.4, "mean_absolute_difference_in_changes_between_members_as_percent_of_their_mean_size": 3.6}}}]}